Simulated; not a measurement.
{"formula": "Dy3TaO7", "space_group": "C222_1", "property": "electric field gradients and quadrupole couplings", "method": {"name": "r²SCAN", "program": "our DFT code", "known_error": "In our tests on 74 crystals, 83 quadrupole couplings of various elements lay typically 10% from the measured ones, and within 25% four times in five, though small ones can be far off."}, "notes": ["The gradients are for atoms at rest. Vzz is the tensor's principal value of largest size. A coupling is the size of eQVzz/h, for the isotope's tabulated quadrupole moment Q (Stone, IAEA, INDC(NDS)-0833, 2021). A site's number counts its element's sites in the structure's order.", "Spin–orbit coupling is left out, which can move the gradients at and beside Ta. In our tests it moved some heavy elements' by next to nothing, and Bi's in Bi₂Se₃ by over half.", "Any hyperfine field from the 4f moments of Dy is left out.", "The remaining notes are on the crystal's structure and ground state.", "Dy is calculated as trivalent, with its 4f electrons held in the core, so their moment and levels are left out. Its PAW file is pslibrary's, regenerated with an added f projector that was set by agreement with VASP.", "The gap in r²SCAN is usually too narrow, but the 4f levels that are left out, above all Pr's and Tb's, can really lie inside a wide gap, and make the real one narrower still.", "The ground state's values with spin–orbit coupling are our DFT code's without it, plus the changes that VASP finds in r²SCAN, since our DFT code can't add it with our PAW files that hold 4f electrons in the core."], "caution": "Some of these results are doubtful; see the notes after them.", "values": {"sites": {"Dy1": {"Vzz_1e21_V_per_m2": null}, "Dy2": {"Vzz_1e21_V_per_m2": null}, "Ta": {"Vzz_1e21_V_per_m2": 29.6, "asymmetry": 0.04, "isotope": "181Ta", "quadrupole_coupling_size_MHz": 2270, "highest_NQR_line_MHz": 486}, "O1": {"Vzz_1e21_V_per_m2": 0.94, "asymmetry": 0.09, "Vzz_axis": "at 64° to its shortest bond (to Dy)", "isotope": "17O", "quadrupole_coupling_size_MHz": 0.581, "highest_NQR_line_MHz": 0.174}, "O2": {"Vzz_1e21_V_per_m2": -1.17, "asymmetry": 0.57, "Vzz_axis": "at 77° to its shortest bond (to Ta)", "isotope": "17O", "quadrupole_coupling_size_MHz": 0.726, "highest_NQR_line_MHz": 0.206}, "O3": {"Vzz_1e21_V_per_m2": -2.49, "asymmetry": 0.79, "Vzz_axis": "along a", "isotope": "17O", "quadrupole_coupling_size_MHz": 1.54, "highest_NQR_line_MHz": 0.422}, "O4": {"Vzz_1e21_V_per_m2": 2.01, "asymmetry": 0.61, "Vzz_axis": "at 70° to its shortest bond (to Ta)", "isotope": "17O", "quadrupole_coupling_size_MHz": 1.24, "highest_NQR_line_MHz": 0.351}, "O5": {"Vzz_1e21_V_per_m2": 1.32, "asymmetry": 0.37, "Vzz_axis": "at 63° to its shortest bond (to Ta)", "isotope": "17O", "quadrupole_coupling_size_MHz": 0.817, "highest_NQR_line_MHz": 0.239}}}, "structure": {"cell": {"a": 7.511, "b": 10.474, "c": 7.414}, "sites": [["Dy", "4a", 0.0349, 0, 0], ["Dy", "8c", 0.2322, 0.2681, 0.7589], ["Ta", "4a", 0.5019, 0, 0], ["O", "4b", 0, 0.1292, 0.25], ["O", "4b", 0, 0.5685, 0.25], ["O", "4b", 0, 0.861, 0.25], ["O", "8c", 0.1791, 0.3714, 0.0441], ["O", "8c", 0.2054, 0.3773, 0.4759]], "relaxed_in": "r²SCAN", "starting_structure": "a calculated one from the Materials Project"}, "ground_state": {"method": "r²SCAN", "program": "our DFT code", "energy_above_hull_meV_per_atom": 0, "magnetic_order_without_4f_moments": "none"}, "notes_on_the_results": {"notes": ["In 10²¹ V/m², Vzz comes out as +23.7 (asymmetry 0.67) at Dy1 and −15.7 (asymmetry 0.83) at Dy2. That isn't given as a value, since the 4f electrons are frozen as a round shell, which leaves out their own gradient.", "By Löwdin's projections, O3's p orbital along the axis of Vzz holds 1.69 electrons, and the two across it 1.66 each on average; O4's p orbital along the axis of Vzz holds 1.64 electrons, and the two across it 1.67 each on average; O5's p orbital along the axis of Vzz holds 1.66 electrons, and the two across it 1.67 each on average. These counts move charge from anions to cations, so they compare only between sites with like neighbours, and to about 0.03 electron. In our tests an imbalance of under 0.2 electron followed the gradient poorly.", "Where the asymmetry is near 1, Vzz's sign and axis say little."]}, "run_times": {"this_property": ["Our DFT code, r²SCAN single point with electric field gradients (22 atoms, 128 k-points): 45 s on 4 vCPUs (AMD EPYC).", "Our DFT code, r²SCAN single point (22 atoms, 128 k-points): 72 s on 4 vCPUs (AMD EPYC).", "Together these used 7.8 vCPU-minutes."]}}